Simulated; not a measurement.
{"formula": "CaInBr3", "space_group": "Cmcm", "property": "lattice thermal conductivity", "of": {"temperature_K": 300}, "method": {"name": "the phonons' Boltzmann equation with three-phonon, four-phonon and isotope scattering, and wave-like tunnelling between branches, on forces from r²SCAN+rVV10", "program": "The DFT code, phono3py 4.13 and FourPhonon 1.3, with our own scripts for the force constants", "known_error": "In our tests near 300 K, some in PBEsol, crystals that were too anharmonic for this method or had imaginary modes came out at 0.3 to 4 times the measured value."}, "notes": ["The crystal is taken as perfectly ordered, and any mixing of its elements on one kind of site, as in a solid solution, would usually lower the conductivity, and greatly if their masses differ widely.", "An element's sites are numbered in the order in which the structure lists them.", "Wavevectors q are in the reciprocal axes of the conventional cell. After ≡ comes the shortest equivalent one.", "The remaining notes are on the crystal's structure and ground state.", "The gap of a halide in r²SCAN+rVV10 is typically 25 to 35% too narrow, by our tests."], "caution": "Some of these results are doubtful; see the notes after them.", "structure": {"cell": {"a": 4.223, "b": 13.864, "c": 10.828}, "sites": [["Ca", "4a", 0, 0, 0], ["In", "4c", 0, 0.2601, 0.25], ["Br", "4c", 0, 0.9328, 0.25], ["Br", "8f", 0, 0.3626, 0.5469]], "relaxed_in": "r²SCAN+rVV10", "starting_structure": "a calculated one from the Materials Project"}, "values": {"conductivity_W_per_m_K": null}, "ground_state": {"method": "r²SCAN+rVV10", "program": "dft", "energy_above_hull_meV_per_atom": 0, "magnetic_order": "none"}, "notes_on_the_results": {"notes": ["The conductivity isn't settled, since at 300 K the calculated widths of its phonons are on average 15.1% of their frequencies, counting none as over 100%, and we trust this perturbation theory only up to 8%. Without four-phonon scattering, whose calculated rates are unsure once they are so high, the mean width would be 7.1%. The fitted force constants give no imaginary phonon.", "The solution itself came to 0.45 W/(m K), as a mean over directions. That and the figures below may be far off, and count as no values. In our tests, crystals that were too anharmonic mostly came out at 0.4 to 0.9 times their measured conductivities, but CuI at 4 times. The force constants were fitted to the forces in 128 randomly displaced supercells, with Born charges found by perturbation theory with r²SCAN.", "By direction, the solution came to 0.50 W/(m K) along a, 0.27 along b and 0.59 along c.", "The heat capacity is 1.28 MJ/(m³ K). In displacements as large as classical thermal motion's, the cubic forces are 27% of the harmonic ones. The strongest bonds set that figure, which says little of a loosely held atom. Over all the modes, most of which carry little heat, the phonons' widths are on average 15.1% of their frequencies, and would be 7.1% without four-phonon scattering. Four-phonon collisions make 30% of the scattering of those that carry the heat.", "Half of the heat is carried by phonons below 78 cm⁻¹, and nine tenths below 189, in a spectrum that reaches 248 and whose widest gap runs from 151 to 176. Half is carried by free paths of over 1.8 nm, in modes that hold 4.0% of the heat capacity. Half is carried by phonons that are faster than 1.4 km/s, and half by those that live longer than 1.0 ps. These medians follow whichever modes still carry the heat, so more scattering can raise them. Those figures are of the mean over directions. In the worst one, half of the heat is carried by modes that hold 0.22% of the heat capacity, and the carriers' velocities have a median component that way of 0.97 km/s, and their lifetimes a median of 4.6 ps. In the best, those are 2.4%, 1.5 km/s and 1.0 ps.", "By frequency, in steps of 25 cm⁻¹ from zero, the shares of the heat are 32, 8, 8, 15, 11, 12, 0, 6 and 5%, with 3% above 225. By branch, counted from the lowest at each wavevector, the first 6 carry 11, 13, 11, 1, 1 and 2%, and the other 24 together 62%.", "These are the 8 modes with the largest shares of the heat on this mesh of 1,050 wavevectors, each with its number of equivalent wavevectors, its frequency, speed and lifetime, and their joint share: branch 3 at q = (1/15, 0, 0), ×2, 16 cm⁻¹, 2.9 km/s, 15 ps, 2.3%; branch 3 at q = (0, 1/5, 0), ×2, 12 cm⁻¹, 2.5 km/s, 21 ps, 2.0%; branch 1 at q = (1/15, 1/5, 1/7), ×8, 11 cm⁻¹, 1.4 km/s, 17 ps, 1.6%; branch 3 at q = (1/15, 0, 1/7), ×4, 20 cm⁻¹, 2.8 km/s, 7.2 ps, 1.6%; branch 3 at q = (0, 0, 1/7), ×2, 14 cm⁻¹, 3.1 km/s, 12 ps, 1.5%; branch 1 at q = (1/15, 1/5, 0), ×4, 10 cm⁻¹, 1.4 km/s, 28 ps, 1.4%; branch 2 at q = (0, 0, 1/7), ×2, 7 cm⁻¹, 1.5 km/s, 43 ps, 1.3%; branch 2 at q = (0, 1/5, 0), ×2, 9 cm⁻¹, 1.9 km/s, 23 ps, 1.3%. The modes nearest Γ also stand for the longer waves that the mesh misses, so their shares, and those of the lowest frequencies, depend on the mesh. The four-phonon rates are sampled at random, so the lifetime and share of a mode that is scattered mostly that way can be far off.", "It would be 36% higher without four-phonon scattering, 1% higher with one isotope of each element, and the same by relaxation times, which treat every collision as resisting the flow. Tunnelling between modes gives 35% of it, or 0.16 W/(m K), which is left out of the shares of the heat above. Our own correction for the longest sound waves, which phono3py's mesh samples poorly, gives 5% of the conductivity. In grains of 100 nm, whose walls scatter every phonon, it is 0.43 W/(m K), or 96% as much. That includes 0.16 W/(m K) of tunnelling, which was calculated again with the walls' scattering added to the modes' widths. Of the heat in those grains, tunnelling aside, half is carried below 86 cm⁻¹ and nine tenths below 191, and the lowest three branches carry 29%. With tunnelling, the conductivity within such a grain is 0.48 W/(m K) along a, 0.25 along b and 0.57 along c. Tunnelling isn't calculated again for the mean values without four-phonon scattering and with one isotope of each element, but is held at 0.16 W/(m K).", "By the fitted force constants, the lowest optical mode at Γ is 29 cm⁻¹, moving the atoms mostly along c, with 58% of its kinetic energy on In and 39% on Br (34% on Br2); and the lowest mode of the waves that double the cell, at q = (1, 0, 1/2) ≡ (0, 1, 1/2), is 21 cm⁻¹, with 65% of its kinetic energy on Br (38% on Br1 and 27% on Br2) and 31% on In. Under 40 cm⁻¹ the fit can be off by tens of cm⁻¹, and can hide a weak instability. A mode can be low because its atoms are heavy, so these shares needn't show which atom is held most loosely.", "At 300 K its phonons are strongly damped. Heat then also shifts their frequencies, which is left out, and can change the value by a third or more.", "A separate calculation of its harmonic spectrum, by frozen waves, found no imaginary mode at its own wavevectors.", "The remaining notes are on the crystal's structure and ground state.", "An estimate puts this formula's other structure higher. It rests on a stored DFT result in the DFT code's r²SCAN, shifted by a fit to the scale of the DFT code's r²SCAN+rVV10. Only the shift depends on a structure that a learned potential relaxed."]}, "run_times": {"this_property": ["Drawing of randomly displaced supercells: 1 s on 4 vCPUs (AMD EPYC).", "r²SCAN+rVV10 single point, 72 runs: from 6 s (30 atoms, 2×2×2 k-mesh) to 13 s (50 atoms, 6 k-points) on 16 vCPUs (AMD EPYC), summing to 10 min.", "r²SCAN+rVV10 single point, 60 runs: from 11 s (50 atoms, 1 k-point) to 24 s (50 atoms, 2 k-points) on 4 vCPUs (AMD EPYC), summing to 17 min.", "r²SCAN DFPT permittivity and Born charges with their ground state (10 atoms, 48 k-points, further k-points of its own for the field's response): 11 s on 16 vCPUs (AMD EPYC).", "phono3py and FourPhonon, phonon Boltzmann transport with three-phonon scattering and randomly sampled four-phonon processes, after a fit of force constants to given forces (10 atoms, 1,050 three-phonon q-points): 6.4 min on 16 vCPUs (AMD EPYC).", "Together these used 5.7 vCPU-hours."]}}